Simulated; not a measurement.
{"formula": "FeVO4", "space_group": "Cmcm", "property": "surface energy and band edges", "of": {"face": "(0 1 0)", "termination": "half a plane of Fe, with 2 O at 0.19 Å beneath it as cut"}, "method": {"name": "r²SCAN+U (U = 2.5 eV on Fe and 1 eV on V) on a slab, with HSE06 for the band edges that are marked so", "program": "dft", "known_error": "Magnets with a gap are untested, and on ten faces of other crystals ionisation energies were on average 0.8 eV too low in r²SCAN and 0.4 eV off in HSE06, and up to 1.7 and 1.1 too low. No slab in those tests had a U."}, "notes": ["The slab was started in the crystal's magnetic order, and no other was tried at the face.", "The moments are sizes, for each element's outermost atoms, however deep those lie. Each is within a sphere whose radius is about 0.4 of its atom's shortest bond, so a change in that bond at the face changes the value by that alone.", "The cut leaves half of one plane on each side, and a face that ends in a whole plane can have very different values.", "The cut breaks 17.3 Fe–O (1.98 to 2.05 Å) bonds per nm², for the two new faces together.", "With a U, the d or f electrons at a face may have several states, and no other was sought.", "The slab is bare and stoichiometric. A learned potential (PET-OMat) chose its cut and starting positions, from which r²SCAN+U relaxed it, with its middle held. A reconstruction may have been missed.", "The remaining notes are on the crystal's structure and ground state.", "In our tests on oxides, the gap in r²SCAN with a U missed measured ones by 0.5 eV on average, and was about as often too wide as too narrow.", "r²SCAN+U can choose the wrong magnetic order, or give one to a crystal that really has none."], "caution": "Some of these results are doubtful; see the notes after them.", "values": {"surface_energy_J_per_m2": 0.63, "ionisation_energy_eV": 8.43, "electron_affinity_eV": 6.01, "ionisation_energy_hse06_eV": 9.19, "electron_affinity_hse06_eV": 5.83, "gap_at_face_eV": 2.42, "tensile_surface_stress_averaged_over_directions_N_per_m": -2.3, "outer_atoms_move_out_from_slab_middle_A": {"Fe": -1.23}, "moment_within_spheres_of_topmost_atoms_μB": {"Fe": 3.69}, "their_moment_within_spheres_in_the_crystal_μB": {"Fe": 3.99}}, "structure": {"cell": {"a": 5.606, "b": 8.255, "c": 6.191}, "sites": [["Fe", "4a", 0, 0, 0], ["V", "4c", 0, 0.3573, 0.25], ["O", "8f", 0, 0.2382, 0.0341], ["O", "8g", 0.2363, 0.977, 0.25]], "relaxed_in": "r²SCAN+U (U = 2.5 eV on Fe and 1 eV on V)", "starting_structure": "a measured one from the Crystallography Open Database", "slab": {"atoms": 72, "thickness_A": 24.8, "surface_cell": {"a": 5.61, "b": 6.19, "gamma": 90.0}}}, "ground_state": {"method": "r²SCAN+U", "program": "dft", "energy_above_hull_meV_per_atom": 4, "magnetic_order": "antiferromagnetic"}, "notes_on_the_results": {"notes": ["Relaxing moves Fe atoms by up to 2.0 Å, so the values are of a face that has rearranged, and may no longer end as it was cut."]}, "run_times": {"this_property": ["The learned potential PET-OMat, first guess at the structure, which DFT may not use (24 atoms): 10 s on 4 vCPUs (AMD EPYC).", "The learned potential PET-OMat, screening and relaxations of candidate slabs, 4 runs: from 2.4 min (at most 96 atoms, 1 face) to 6.6 min (at most 200 atoms, 4 faces) on 16 vCPUs (Intel Xeon), summing to 18 min.", "r²SCAN+U relaxation in a fixed cell, 6 runs (spin-polarised, cell with vacuum): from 38 s (48 atoms, 9 k-points, 5 steps) to 6.0 min (144 atoms, 4 k-points, 6 steps) on 16 vCPUs (AMD EPYC), summing to 17 min.", "r²SCAN+U single point, 10 runs (spin-polarised): from 18 s (48 atoms, 24 k-points) to 3.9 min (144 atoms, 6 k-points, cell with vacuum) on 16 vCPUs (AMD EPYC), summing to 14 min.", "r²SCAN+U single point, 2 runs (24 atoms, spin-polarised): 35 s (40 k-points) and 35 s (48 k-points) on 4 vCPUs (AMD EPYC).", "r²SCAN+U single point with band energies, 3 runs (spin-polarised, cell with vacuum): from 2.6 min (72 atoms, 16 k-points, bands at 22 k-points) to 9.5 min (144 atoms, 6 k-points, bands at 14 k-points) on 16 vCPUs (AMD EPYC), summing to 17 min.", "r²SCAN+U single point with band energies (24 atoms, 36 k-points, bands at 1 k-point, spin-polarised): 19 s on 4 vCPUs (AMD EPYC).", "HSE06 single point with band energies (24 atoms, 36 k-points, bands at 4 k-points, spin-polarised): 58 s on 16 vCPUs (AMD EPYC).", "HSE06 single point (72 atoms, 6 k-points, spin-polarised, cell with vacuum): 57 min on 32 vCPUs (AMD EPYC).", "HSE06 single point (48 atoms, 6 k-points, spin-polarised, cell with vacuum): 36 min on 16 vCPUs (AMD EPYC).", "HSE06 single point, unfinished (96 atoms, 4 k-points, spin-polarised, cell with vacuum): 5.0 h on 32 vCPUs (AMD EPYC).", "Together these used 219 vCPU-hours.", "These runs were for 3 cuts of its faces together."]}}